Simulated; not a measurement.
{"formula": "BiScMoO6", "space_group": "P-31c", "property": "surface energy and band edges", "of": {"face": "(1 1 -2 4)", "termination": "O, with O at 0.11 Å and BiScMoO2 at 0.31 Å beneath it as cut"}, "method": {"name": "r²SCAN on a slab, with HSE06 for the band edges that are marked so", "program": "dft", "known_error": "In our tests on ten faces, ionisation energies were on average 0.4 eV off in HSE06 and 0.8 in r²SCAN, and up to 1.1 and 1.7 too low (MgO), and seven faces' affinities 0.3 and 0.4 eV off on average, and up to 0.9 and 1.2; the surface energy is untested."}, "notes": ["The cut breaks 6.0 Bi–O (2.37 Å), 3.0 Mo–O (1.92 Å) and 3.0 Sc–O (2.09 Å) bonds per nm², for the two new faces together.", "The slab is bare and stoichiometric. A learned potential (PET-OMat) chose its cut and starting positions, from which r²SCAN relaxed it, with its middle held. A reconstruction may have been missed.", "The remaining notes are on the crystal's structure and ground state.", "With spin–orbit coupling a gap in r²SCAN is usually too narrow, so it needn't be nearer the real one than the gap without."], "caution": "Some of these results are doubtful; see the notes after them.", "structure": {"cell": {"a": 5.303, "c": 9.745}, "sites": [["Bi", "2b", 0, 0, 0], ["Sc", "2c", "1/3", "2/3", 0.25], ["Mo", "2d", "2/3", "1/3", 0.25], ["O", "12i", 0.0238, 0.3769, 0.6398]], "relaxed_in": "r²SCAN", "starting_structure": "a calculated one from the Alexandria database", "slab": {"atoms": 162, "thickness_A": 16.1, "surface_cell": {"a": 9.19, "b": 14.4, "gamma": 90.0}}}, "values": {"surface_energy_J_per_m2": 0.5, "ionisation_energy_eV": 6.18, "electron_affinity_eV": 5.13, "ionisation_energy_hse06_eV": 6.61, "electron_affinity_hse06_eV": 4.93, "gap_at_face_eV": 1.05, "tensile_surface_stress_averaged_over_directions_N_per_m": -0.4, "outer_atoms_move_out_from_slab_middle_A": {"O": 0.63}}, "ground_state": {"method": "r²SCAN", "program": "dft", "energy_above_hull_meV_per_atom": 75, "magnetic_order": "none"}, "notes_on_the_results": {"notes": ["Relaxing moves O atoms by up to 1.2 Å, so the values are of a face that has rearranged, and may no longer end as it was cut.", "The surface energy isn't converged with thickness: a thinner slab gives 0.55 J/m².", "The surface stress isn't converged with thickness: a thinner slab gives 0.1 N/m.", "The values leave out spin–orbit coupling, which takes the crystal's gap from 1.05 to 0.94 eV, and can move both band edges.", "The remaining notes are on the crystal's structure and ground state.", "At its size, the gap in r²SCAN is typically 20 to 40% too narrow, by our tests, and can be under half the real one."]}, "run_times": {"this_property": ["The learned potential PET-OMat, first guess at the structure, which DFT may not use (18 atoms): 8 s on 4 vCPUs (Intel Xeon).", "The learned potential PET-OMat, screening and relaxations of candidate slabs, 4 runs (at most 128 atoms): from 1.7 min (1 face) to 11 min (14 faces) on 16 vCPUs (AMD EPYC), summing to 21 min.", "r²SCAN relaxation in a fixed cell, 6 runs (cell with vacuum): from 47 s (72 atoms, 8 k-points, 7 steps) to 3.0 min (162 atoms, 4 k-points, 11 steps) on 16 vCPUs, summing to 10 min.", "r²SCAN single point, 14 runs: from 10 s (36 atoms, 36 k-points) to 6.5 min (90 atoms, 55 k-points, cell with vacuum) on 16 vCPUs, summing to 15 min.", "r²SCAN single point, 2 runs (18 atoms): 11 s (64 k-points) and 14 s (48 k-points) on 4 vCPUs (Intel Xeon).", "r²SCAN single point with band energies, 3 runs (cell with vacuum): from 1.9 min (108 atoms, 12 k-points, bands at 22 k-points) to 8.7 min (162 atoms, 6 k-points, bands at 12 k-points) on 16 vCPUs, summing to 13 min.", "r²SCAN single point with band energies, 2 runs (18 atoms, bands at 1 k-point): 7 s (48 k-points) and 8 s (75 k-points) on 4 vCPUs (Intel Xeon).", "HSE06 single point with band energies (18 atoms, 75 k-points, bands at 1 k-point): 27 s on 16 vCPUs (AMD EPYC).", "HSE06 single point, 3 runs (cell with vacuum): from 2.4 min (108 atoms, 2 k-points) to 3.0 min (72 atoms, 6 k-points) on 16 vCPUs, summing to 8.3 min.", "Together these used 18 vCPU-hours.", "These runs were for 4 cuts of its faces together."]}}